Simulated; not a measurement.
{"formula": "BaB2Se4", "space_group": "Cc", "property": "point defect", "of": {"defect": "Se vacancy", "site": ["Se", "4a", 0.105, 0.2191, 0.5301]}, "method": {"name": "DD-RSH-CAM supercell at one k-point, with the atoms held where r²SCAN+rVV10 left them after a search in PBEsol, and corrected for its size", "program": "VASP 6.6.1, with our DFT code for the band gap and the permittivities, and pydefect 0.10.1 for the correction", "known_error": "Seven anion vacancies' levels were 0.2 eV from measured ones on average."}, "notes": ["VASP then ran DD-RSH-CAM on four of the defect's structures and on the perfect cell, with the atoms held. Those are the states that were stable in r²SCAN or might become so, and the hybrid hasn't tested any other charge. The valence-band top is the perfect cell's highest level, moved by r²SCAN's step from its k-point to the true top, and the gap of 3.4 eV is DD-RSH-CAM's by our DFT code. DD-RSH-CAM's share of exact exchange falls from 100% at short range to 18% at long range, which is the inverse of the crystal's electronic permittivity, and is half way between at 0.4 Å.", "Only the nearest neighbours are listed, so longer bonds may be left out.", "The remaining notes are on the crystal's structure and ground state.", "The gap in r²SCAN+rVV10 is typically 20 to 30% too narrow, by our tests."], "caution": "Some of these results are doubtful; see the notes after them.", "structure": {"cell": {"a": 6.927, "b": 16.517, "c": 6.38, "beta": 112.34}, "sites": [["Ba", "4a", 0, 0.1556, 0], ["B", "4a", 0.0821, 0.4798, 0.9101], ["B", "4a", 0.3109, 0.1352, 0.588], ["Se", "4a", 0.105, 0.2191, 0.5301], ["Se", "4a", 0.2712, 0.4854, 0.7311], ["Se", "4a", 0.3088, 0.0475, 0.7906], ["Se", "4a", 0.4904, 0.1399, 0.4133]], "relaxed_in": "r²SCAN+rVV10", "starting_structure": "a guess, made by putting other elements into another crystal's structure, and relaxing or resizing it with learned potentials"}, "values": {"host_band_gap_eV": 3.44, "stable_charges": [2, 1, 0], "further_charges_may_be_stable": true, "transition_levels": [{"charges": "+2/+1", "above_valence_band_eV": null, "below_conduction_band_eV": null}, {"charges": "+1/0", "above_valence_band_eV": null, "below_conduction_band_eV": null}]}, "ground_state": {"method": "r²SCAN+rVV10", "program": "our DFT code", "energy_above_hull_meV_per_atom": 0, "magnetic_order": "none"}, "notes_on_the_results": {"notes": ["Charges from +2 to 0 were calculated, in a supercell of 56 atoms whose images lie 11.7 Å apart. There, at one mean-value k-point, away from Γ, VASP relaxed seven defect structures with PBEsol, and then, with r²SCAN+rVV10, the best at each charge that the defect held. A relaxation stops, often at its first step in the second functional, once it is predicted to gain under 4 meV more in the first or 8 meV in the second, and that gain is counted. One that runs out of steps may have up to 50 meV left. The size correction (after Kumagai and Oba) uses a static permittivity of 9.0 to 10.7 by axis. Of three sites it is on the one that is lowest at a charge of +2, by 0.36 and 0.41 eV in PBEsol. Its other charges were started only there, and on another site its levels may differ. Of the four sites that Se has, only three were calculated.", "A carrier that is widely spread in r²SCAN isn't shown to be localised in the hybrid. In so small a cell its exchange with itself and the size correction then make its level too deep, so that isn't settled.", "As the Fermi level rises through the gap, the defect's charge goes from +2 to +1, then 0. (+2/+1) isn't settled, and came out 1.09 eV above the valence-band top and 2.35 eV below the conduction-band bottom. (+1/0) isn't settled, and came out 2.53 eV above the valence-band top and 0.91 eV below the conduction-band bottom. No negative state was found to be stable in the gap.", "Counting from the valence-band top, the study from r²SCAN+rVV10's energies, in HSE06's gap of 2.9 eV, has (+2/+1) at 0.88 eV; (+1/0) at 1.91 eV. That puts (+2/+1) 2.04 eV and (+1/0) 1.02 eV below HSE06's conduction-band bottom.", "At a charge of +2, its nearest B (at first 1.92 Å away) moves about 0.5 Å outwards. At a charge of +1, with one unpaired electron and 39% of the atoms' spin on one Se, one B atom nearby moves 1.4 Å away from the site, and then has 1 B at 1.75 Å and 2 Se at 1.88 to 1.96 Å. At a charge of 0, its nearest B (at first 1.92 Å away) moves about 0.2 Å inwards.", "No run was made at a negative charge, since the search stops where PBEsol shows no level of the defect's own for more electrons, so such a state isn't ruled out."]}, "run_times": {"this_property": ["Our DFT code, r²SCAN DFPT permittivity and Born charges with their ground state (14 atoms, 48 k-points, further k-points of its own for the field's response): 35 s on 16 vCPUs (AMD EPYC).", "Our DFT code, RPA@r²SCAN dielectric matrix at one q-point with its ground state (14 atoms, 3 k-points, 1,408 empty bands, 150 eV screening cutoff): 54 s on 16 vCPUs (AMD EPYC).", "Our DFT code, DD-RSH-CAM single point (14 atoms, 32 k-points): 2.8 min on 16 vCPUs (AMD EPYC).", "Our DFT code, DD-RSH-CAM's screened stand-in single point with band energies (14 atoms, 32 k-points, bands at 3 k-points): 3.5 min on 16 vCPUs (AMD EPYC).", "Our DFT code, r²SCAN single point, 2 runs (14 atoms): 16 s (32 k-points) and 33 s (120 k-points) on 4 vCPUs (AMD EPYC).", "Our DFT code, r²SCAN single point with band energies (14 atoms, 32 k-points, bands at 80 k-points): 21 s on 16 vCPUs (AMD EPYC).", "Our DFT code, r²SCAN single point with band energies, 2 runs (14 atoms, 32 k-points): 22 s (bands at 15 k-points) and 26 s (bands at 25 k-points) on 4 vCPUs (AMD EPYC).", "Our DFT code, HSE06 single point with band energies (14 atoms, 32 k-points, bands at 3 k-points): 2.9 min on 16 vCPUs (AMD EPYC).", "Our DFT code, r²SCAN single point with band energies (14 atoms, 60 k-points, bands at 4 k-points): 22 s on 4 vCPUs (AMD EPYC).", "Our DFT code, r²SCAN DFPT Γ-point phonons, permittivity and Born charges with their ground state (14 atoms, 48 k-points, further k-points of its own for the field's response): 75 s on 16 vCPUs (AMD EPYC).", "pydefect, finite-size charge corrections, 15 runs: 2 to 4 s each on 4 vCPUs, summing to 40 s.", "Its runs, timed or not, include those on the perfect crystal, and the semilocal search for the defect's structures."]}}